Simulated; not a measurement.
{"material": "amorphous SiO₂/largely crystalline HfO₂ with an oxide layer of 50% Ge and 50% Sr", "family": "dipole layers between amorphous silica and largely crystalline hafnia", "design": {"dopant": "Ge", "codopant": "Sr", "share": 50}, "added_cations_1e14_per_cm2": {"Ge": 3.63, "Sr": 3.63}, "method": "Learned potentials made this structure. NEP89 quenched the two films, and PET-MAD relaxed them, and then, with every mass set to 25 u, melted the middle of the stack at 5000 K, held it at 3200 K for 4.5 ps, cooled it to 1400 K in 9 ps and then to 100 K, and relaxed it. r²SCAN at 500 eV (PAW, Γ point, dipole correction) then relaxed it for up to 12 steps, towards 0.12 eV/Å. Atoms tagged 0 stayed where the potentials put them, and those tagged 2 moved as one body. The undoped stacks' and crystalline oxides' values were calculated beforehand in the DFT code, with the same PAW files. A threshold shift is the vacuum step of a blank, which is the same stack with a layer of HfO₂, less this stack's.", "check_against_measurements": "This method missed its check: for six elements, differences between mean shifts were 0.32 V off, where 0.25 was allowed and predicting no change gives 0.44. That supports a large change's direction, and not its size. The other quantities are unchecked. No measured shift was compared for Ge. Measured with Sr alone, in other stacks: the most negative of five caps of unknown dose (Kirsch et al., Applied Physics Letters, 2008), whose shifts were 0.25 to 0.6 V in size (Sivasubramani et al., VLSI Symposium 2007).", "limits": "There is no silicon channel, gate metal or fixed charge, and the layer was put at the interface by hand. The potentials have no explicit long-range electrostatics. PET-MAD's energies favour large dipoles more than r²SCAN's do, so it probably exaggerates differences between layers. The slab's free faces can set its gap. The melt's height is fixed by an assumed volume for each oxide, which the added thickness mostly repeats.", "note": "This is one small glass. Its step scatters from glass to glass by 0.6 to 1.2 V, depending on the layer, so only the mean of many is a prediction. A state's shares are as the DFT code divides it among the atoms, and another division would give other shares.", "zero_of_the_shifts": "The blank only adds HfO₂ to HfO₂, which should shift nothing, yet its vacuum step lies 0.26 ± 0.05 V from that of the stack with no layer, for an unknown cause. So the zero of these shifts is unsure by about that much, and those from the blank were mostly more negative than the measured ones.", "threshold_shift_of_all_cells_V": {"mean": -0.64, "standard_error": 0.074, "cells": 128, "mean_from_the_stack_with_no_layer": -0.375}, "r2SCAN": {"vacuum_step_hafnia_less_silica_eV": 0.334, "slab_gap_eV": 3.647, "highest_filled_state_shares": {"O": 0.94, "Si": 0.0, "Hf": 0.04, "Sr": 0.02, "Ge": 0.0}, "lowest_empty_state_shares": {"O": 0.69, "Si": 0.26, "Hf": 0.0, "Sr": 0.03, "Ge": 0.01}, "threshold_shift_V": -1.834, "largest_force_left_eV_per_angstrom": 0.9, "dopants": {"Ge": {"effective_coordination_number": 4.1, "oxygen_bond_angstrom": 1.762, "share_of_its_oxygens_on_Si": 0.27, "share_of_its_oxygens_on_Hf": 0.47}, "Sr": {"effective_coordination_number": 4.65, "oxygen_bond_angstrom": 2.471, "share_of_its_oxygens_on_Si": 0.53, "share_of_its_oxygens_on_Hf": 0.27}}, "Si_O_Si_bridges": 44, "oxygens_on_one_Si": 8, "O_O_bonds": 0}, "structure_from_the_learned_potentials": {"cell_angstrom": [10.5, 10.5, 29.0], "elements": "O Si O O O O Si O O O Si O O O Si O O Si O Si O Si O O O Si O Si Si O Si Si O O O O Si O O O O O Si O O O O O Si Si Si Si O O O O O O O O Si O O Si Si Si O O Si O Si O O Hf O Hf Hf Hf Hf O Hf O Hf Hf O O Hf O Hf O Hf O Hf O O Hf O O O Hf O Hf O O O O O O O O O O Hf O O O O O O O O O O O Hf Hf Hf O Hf O O Hf O O O O Hf O Hf O Hf O O O O O O O O Sr Ge O Sr O Ge O O Sr Ge O Ge Sr O O", "tags": "01010000100110100100010101110100001000111101111011010101101111101001001111221122122112121211222211111221222112212122211112221221111212111222212111111111111111111111", "positions_angstrom": [[2.121, 7.28, 5.186], [6.348, 9.396, 9.696], [10.264, 1.556, 7.921], [4.178, 0.879, 14.73], [2.691, 8.242, 7.675], [8.355, 8.876, 6.74], [4.831, 10.38, 6.07], [0.05, 10.174, 5.96], [6.68, 0.491, 9.677], [6.27, 8.581, 8.308], [0.687, 0.964, 6.697], [2.23, 9.204, 10.881], [1.144, 2.336, 10.064], [10.127, 7.461, 5.557], [1.248, 7.94, 11.302], [0.096, 8.623, 7.973], [5.405, 4.219, 6.336], [4.985, 5.477, 10.16], [1.073, 3.748, 7.526], [0.381, 2.865, 8.68], [3.674, 9.359, 5.491], [8.649, 4.35, 10.138], [3.021, 3.514, 5.663], [7.567, 8.573, 10.472], [0.8, 4.905, 5.202], [5.906, 3.459, 12.305], [7.086, 4.409, 12.85], [3.233, 0.754, 13.478], [0.868, 6.426, 5.77], [5.194, 4.074, 10.98], [1.425, 3.586, 5.95], [3.498, 0.993, 8.292], [4.831, 1.484, 5.596], [4.603, 10.494, 7.662], [8.818, 1.171, 11.006], [6.742, 6.724, 6.579], [9.913, 8.779, 6.511], [4.023, 2.496, 7.894], [3.405, 0.712, 9.861], [2.613, 3.289, 14.824], [7.71, 1.498, 16.298], [9.138, 5.402, 14.276], [6.857, 8.356, 6.822], [3.456, 5.845, 10.529], [1.853, 6.858, 12.315], [9.779, 3.94, 9.104], [5.907, 6.595, 10.868], [1.055, 6.288, 7.388], [2.72, 5.537, 11.963], [8.491, 5.218, 12.86], [1.317, 7.613, 8.278], [7.466, 6.973, 10.821], [0.813, 2.128, 5.547], [10.394, 8.546, 11.829], [2.126, 0.716, 7.44], [4.054, 10.28, 12.415], [2.834, 1.944, 12.322], [6.137, 9.443, 5.826], [8.128, 5.877, 9.796], [1.144, 7.241, 9.816], [3.663, 9.963, 10.9], [7.497, 3.198, 9.952], [3.725, 5.39, 13.208], [5.452, 5.758, 6.949], [7.405, 1.674, 10.607], [3.242, 7.932, 6.158], [4.287, 6.706, 6.342], [4.905, 9.116, 10.343], [4.372, 2.923, 6.351], [5.309, 5.519, 8.556], [1.519, 2.68, 11.717], [8.119, 6.753, 12.294], [5.923, 9.796, 17.836], [7.836, 5.892, 18.682], [2.554, 3.421, 21.793], [4.304, 4.835, 22.279], [4.235, 6.048, 17.714], [9.528, 3.179, 19.682], [4.304, 10.083, 22.292], [6.058, 5.947, 21.999], [6.157, 8.526, 19.685], [9.553, 3.418, 21.797], [0.804, 4.833, 22.279], [2.568, 8.361, 19.545], [0.766, 4.617, 20.028], [2.554, 0.695, 21.996], [9.574, 8.47, 19.642], [4.303, 8.709, 23.764], [0.731, 0.602, 18.545], [7.8, 3.46, 23.752], [4.275, 0.606, 18.45], [4.305, 4.476, 20.239], [9.555, 2.167, 23.381], [2.553, 8.669, 21.809], [4.301, 3.463, 23.75], [0.805, 10.081, 22.292], [9.687, 1.904, 18.067], [6.717, 7.421, 17.848], [0.872, 2.064, 19.923], [0.797, 5.808, 18.325], [4.417, 7.35, 19.425], [7.806, 4.833, 22.282], [0.804, 6.267, 23.81], [4.441, 9.855, 20.066], [4.305, 1.024, 23.809], [6.051, 3.423, 21.795], [6.052, 8.671, 21.809], [9.258, 4.53, 18.192], [7.763, 4.562, 20.227], [0.805, 1.023, 23.811], [0.807, 3.462, 23.75], [7.726, 9.852, 20.029], [2.554, 7.414, 23.388], [4.057, 1.994, 19.827], [7.81, 6.267, 23.812], [9.554, 0.69, 22.001], [6.056, 0.696, 21.998], [0.835, 7.336, 19.887], [2.51, 9.978, 18.239], [4.5, 7.671, 16.442], [0.754, 9.841, 20.144], [9.556, 5.945, 21.994], [9.552, 8.667, 21.808], [4.304, 6.268, 23.808], [5.955, 3.31, 19.641], [7.803, 10.081, 22.294], [6.055, 2.171, 23.379], [6.051, 4.868, 18.283], [2.575, 3.357, 19.692], [7.781, 2.133, 19.712], [9.573, 9.89, 18.149], [2.555, 2.172, 23.378], [5.867, 1.833, 18.18], [2.553, 5.948, 21.994], [7.821, 7.3, 20.114], [9.35, 0.103, 14.062], [7.838, 0.837, 18.092], [7.805, 1.022, 23.814], [9.556, 7.414, 23.388], [0.804, 8.709, 23.764], [6.056, 7.416, 23.39], [2.33, 7.105, 17.905], [7.8, 8.707, 23.766], [0.774, 4.44, 16.659], [2.754, 4.698, 18.225], [1.762, 0.091, 13.83], [4.528, 4.976, 15.989], [1.75, 4.271, 11.745], [0.439, 1.935, 15.544], [6.574, 0.688, 14.385], [6.022, 8.438, 16.551], [9.564, 7.012, 18.124], [9.046, 3.508, 15.954], [7.033, 8.882, 15.257], [1.694, 3.017, 16.274], [0.293, 2.19, 12.652], [6.428, 1.947, 11.924], [9.206, 8.207, 14.088], [0.277, 1.019, 14.002], [5.102, 3.18, 13.676], [4.021, 4.275, 14.535], [10.266, 10.269, 10.149], [2.315, 2.05, 17.662], [9.285, 4.481, 11.628]]}, "structure_after_r2SCAN": {"cell_angstrom": [10.5, 10.5, 29.0], "elements": "O Si O O O O Si O O O Si O O O Si O O Si O Si O Si O O O Si O Si Si O Si Si O O O O Si O O O O O Si O O O O O Si Si Si Si O O O O O O O O Si O O Si Si Si O O Si O Si O O Hf O Hf Hf Hf Hf O Hf O Hf Hf O O Hf O Hf O Hf O Hf O O Hf O O O Hf O Hf O O O O O O O O O O Hf O O O O O O O O O O O Hf Hf Hf O Hf O O Hf O O O O Hf O Hf O Hf O O O O O O O O Sr Ge O Sr O Ge O O Sr Ge O Ge Sr O O", "tags": "01010000100110100100010101110100001000111101111011010101101111101001001111221122122112121211222211111221222112212122211112221221111212111222212111111111111111111111", "positions_angstrom": [[2.121, 7.28, 5.186], [6.354, 9.512, 9.627], [10.264, 1.556, 7.921], [3.884, 0.884, 14.86], [2.691, 8.242, 7.675], [8.355, 8.876, 6.74], [4.831, 10.38, 6.07], [0.05, 10.174, 5.96], [6.673, 0.601, 9.482], [6.27, 8.581, 8.308], [0.687, 0.964, 6.697], [2.274, 9.224, 10.93], [1.199, 2.352, 10.008], [10.127, 7.461, 5.557], [1.273, 7.96, 11.334], [0.096, 8.623, 7.973], [5.405, 4.219, 6.336], [4.958, 5.529, 10.122], [1.073, 3.748, 7.526], [0.381, 2.865, 8.68], [3.674, 9.359, 5.491], [8.597, 4.475, 9.97], [3.021, 3.514, 5.663], [7.585, 8.71, 10.399], [0.8, 4.905, 5.202], [5.912, 3.475, 12.176], [6.947, 4.498, 12.862], [3.05, 0.791, 13.512], [0.868, 6.426, 5.77], [5.22, 4.109, 10.863], [1.425, 3.586, 5.95], [3.498, 0.993, 8.292], [4.831, 1.484, 5.596], [4.603, 10.494, 7.662], [8.898, 1.451, 10.507], [6.742, 6.724, 6.579], [9.913, 8.779, 6.511], [4.023, 2.496, 7.894], [3.41, 0.74, 9.864], [2.495, 3.435, 14.514], [7.355, 1.521, 15.725], [8.998, 5.567, 14.137], [6.857, 8.356, 6.822], [3.397, 5.831, 10.381], [1.916, 6.864, 12.296], [9.832, 4.01, 9.093], [5.871, 6.698, 10.758], [1.055, 6.288, 7.388], [2.69, 5.528, 11.83], [8.335, 5.348, 12.744], [1.317, 7.613, 8.278], [7.43, 7.096, 10.685], [0.813, 2.128, 5.547], [10.404, 8.52, 11.858], [2.126, 0.716, 7.44], [4.021, 10.399, 12.478], [2.715, 1.95, 12.306], [6.137, 9.443, 5.826], [8.136, 6.033, 9.645], [1.164, 7.295, 9.824], [3.67, 10.034, 10.949], [7.42, 3.38, 9.631], [3.85, 5.309, 12.907], [5.452, 5.758, 6.949], [7.432, 1.858, 10.279], [3.242, 7.932, 6.158], [4.287, 6.706, 6.342], [4.977, 9.268, 10.412], [4.372, 2.923, 6.351], [5.309, 5.519, 8.556], [1.444, 2.711, 11.652], [8.025, 6.864, 12.165], [5.414, 9.828, 17.145], [7.405, 6.014, 18.068], [2.117, 3.599, 21.129], [3.868, 5.013, 21.615], [3.901, 6.027, 17.224], [9.108, 3.326, 19.071], [3.867, 10.261, 21.628], [5.622, 6.125, 21.335], [5.684, 8.669, 19.026], [9.116, 3.596, 21.133], [0.367, 5.011, 21.615], [2.164, 8.449, 18.93], [0.416, 4.769, 19.323], [2.117, 0.873, 21.332], [9.127, 8.651, 18.981], [3.866, 8.887, 23.1], [0.331, 0.734, 17.875], [7.363, 3.638, 23.088], [3.838, 0.721, 17.685], [3.785, 4.697, 19.504], [9.118, 2.345, 22.717], [2.116, 8.847, 21.145], [3.864, 3.641, 23.086], [0.368, 10.259, 21.628], [9.227, 2.014, 17.515], [6.199, 7.459, 17.225], [0.456, 2.21, 19.279], [0.222, 5.966, 17.689], [4.024, 7.458, 18.849], [7.369, 5.011, 21.618], [0.367, 6.445, 23.146], [3.986, 9.986, 19.389], [3.868, 1.202, 23.145], [5.614, 3.601, 21.131], [5.615, 8.849, 21.145], [8.84, 4.674, 17.57], [7.416, 4.716, 19.608], [0.368, 1.201, 23.147], [0.37, 3.64, 23.086], [7.289, 10.019, 19.318], [2.118, 7.592, 22.724], [3.712, 2.112, 19.208], [7.373, 6.445, 23.148], [9.117, 0.868, 21.337], [5.619, 0.874, 21.334], [0.338, 7.523, 19.214], [2.058, 9.963, 17.582], [3.963, 7.642, 15.871], [0.281, 10.026, 19.493], [9.119, 6.123, 21.33], [9.115, 8.845, 21.144], [3.867, 6.446, 23.144], [5.522, 3.348, 19.029], [7.366, 10.259, 21.63], [5.618, 2.349, 22.716], [5.681, 4.935, 17.802], [2.202, 3.392, 19.06], [7.347, 2.286, 19.131], [9.178, 9.997, 17.43], [2.118, 2.35, 22.714], [5.478, 1.881, 17.563], [2.116, 6.126, 21.33], [7.404, 7.471, 19.446], [9.197, 0.117, 13.788], [7.435, 0.938, 17.553], [7.368, 1.2, 23.15], [9.119, 7.592, 22.724], [0.368, 8.887, 23.1], [5.619, 7.594, 22.726], [1.986, 6.924, 17.466], [7.363, 8.885, 23.102], [0.368, 4.604, 16.093], [2.559, 4.376, 17.23], [1.595, 0.066, 13.694], [4.688, 5.038, 15.563], [1.651, 4.307, 11.679], [0.336, 2.022, 15.316], [6.318, 0.604, 13.921], [5.475, 8.442, 15.918], [9.108, 7.186, 17.396], [8.768, 3.465, 15.445], [6.582, 8.795, 14.664], [1.591, 3.365, 16.003], [0.154, 2.17, 12.463], [6.581, 2.06, 11.686], [9.002, 8.238, 14.156], [0.12, 1.034, 13.857], [5.042, 2.992, 13.44], [4.031, 4.213, 14.263], [10.254, 10.281, 10.266], [1.988, 2.024, 17.213], [9.064, 4.538, 11.523]]}, "run_times": ["melt and quench of 2 cells with the learned potential PET-MAD, 64 runs (164 atoms): 3,518 to 6,139 s each on 4 vCPUs (AMD EPYC).", "r²SCAN relaxation, 128 runs (164 atoms): 112 to 991 s each on 16 vCPUs (AMD EPYC, Intel Xeon).", "HSE06 single point, 4 runs (164 atoms): 433 to 729 s each on 16 vCPUs (AMD EPYC, Intel Xeon)."]}